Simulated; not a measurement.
{"formula": "Ag2ScAlSe4", "space_group": "Pmn2_1", "property": "lattice thermal conductivity", "of": {"temperature_K": 300}, "method": {"name": "the phonons' Boltzmann equation with three-phonon, four-phonon and isotope scattering, and wave-like tunnelling between branches, on forces from r²SCAN+rVV10", "program": "The DFT code, phono3py 4.13 and FourPhonon 1.3, with our own scripts for the force constants", "known_error": "In our test of r²SCAN near 300 K on 7 crystals with such strongly damped phonons, it was typically a factor of 1.4 from the measured value, and mostly too low."}, "notes": ["The crystal is taken as perfectly ordered, and any mixing of its elements on one kind of site, as in a solid solution, would usually lower the conductivity, and greatly if their masses differ widely.", "The conductivity is a mean over directions, for the perfect lattice as it is at 0 K, whether or not that survives to this temperature.", "The force constants were fitted to the forces in 86 randomly displaced supercells, with Born charges found by perturbation theory with r²SCAN.", "The strongest bonds set the cubic forces' share, which says little of a loosely held atom.", "The carriers' medians are weighted by the heat that each mode carries, and that of the free path needn't be the product of the other two. These medians follow whichever modes still carry the heat, so more scattering can raise them.", "Branches are counted from the lowest at each wavevector.", "The phonons' mesh has 441 wavevectors, and a listed mode's share of the heat is that of all its equivalent wavevectors together. The modes nearest Γ also stand for the longer waves that the mesh misses, so their shares, and those of the lowest frequencies, depend on the mesh. The four-phonon rates are sampled at random, so the lifetime and share of a mode that is scattered mostly that way can be far off.", "Tunnelling between branches is in the conductivity, and is left out of the shares of the heat and of the medians.", "An element's sites are numbered in the order in which the structure lists them.", "Wavevectors q are in the reciprocal axes of the conventional cell.", "The remaining notes are on the crystal's structure and ground state.", "r²SCAN+rVV10 puts Cu's and Ag's filled d levels too high, so such a compound's gap is typically 0.6 to 1.1 eV too narrow, and can close."], "caution": "Some of these results are doubtful; see the notes after them.", "values": {"conductivity_W_per_m_K": 0.4, "conductivity_by_axis_W_per_m_K": {"a": 0.49, "b": 0.29, "c": 0.42}, "isotopically_pure_conductivity_W_per_m_K": 0.4, "conductivity_in_100_nm_grains_W_per_m_K": 0.37, "conductivity_by_axis_within_one_100_nm_grain_W_per_m_K": {"a": 0.46, "b": 0.26, "c": 0.38}, "frequency_below_which_heat_is_carried_in_100_nm_grains_cm-1": {"50%": 39, "90%": 199}, "percent_of_heat_by_the_lowest_three_branches_in_100_nm_grains": 44, "lattice_thermal_diffusivity_mm2_per_s": 0.26, "isochoric_heat_capacity_MJ_per_m3_K": 1.52, "heat_carriers": {"median_free_path_nm": 2.6, "median_speed_km_per_s": 1.1, "median_lifetime_ps": 2.8, "percent_of_heat_capacity_that_carries_half_the_heat": 1.6}, "frequency_below_which_heat_is_carried_cm-1": {"50%": 26, "90%": 195}, "percent_of_heat_by_frequency_cm-1": {"0 to 50": 61, "50 to 100": 22, "100 to 150": 4, "150 to 200": 5, "200 to 250": 2, "250 to 300": 3, "over 300": 4}, "percent_of_heat_by_branch": {"1": 19, "2": 26, "3": 5, "4": 2, "5": 1, "6": 1, "7 to 48": 46}, "modes_that_carry_the_most_heat": [{"branch": 2, "at": "q = (0, 1/7, 1/9)", "equivalent_wavevectors": 4, "frequency_cm-1": 12, "speed_km_per_s": 1.6, "lifetime_ps": 19, "percent_of_heat": 3.2}, {"branch": 2, "at": "q = (1/7, 0, 0)", "equivalent_wavevectors": 2, "frequency_cm-1": 8, "speed_km_per_s": 1.3, "lifetime_ps": 52, "percent_of_heat": 3.1}, {"branch": 2, "at": "q = (0, 1/7, 0)", "equivalent_wavevectors": 2, "frequency_cm-1": 10, "speed_km_per_s": 1.4, "lifetime_ps": 37, "percent_of_heat": 2.9}, {"branch": 2, "at": "q = (1/7, 1/7, 0)", "equivalent_wavevectors": 4, "frequency_cm-1": 12, "speed_km_per_s": 1.3, "lifetime_ps": 27, "percent_of_heat": 2.8}, {"branch": 1, "at": "q = (1/7, 0, 0)", "equivalent_wavevectors": 2, "frequency_cm-1": 7, "speed_km_per_s": 1.3, "lifetime_ps": 51, "percent_of_heat": 2.8}, {"branch": 2, "at": "q = (1/7, 0, 1/9)", "equivalent_wavevectors": 4, "frequency_cm-1": 13, "speed_km_per_s": 1.6, "lifetime_ps": 19, "percent_of_heat": 2.8}, {"branch": 1, "at": "q = (0, 0, 1/9)", "equivalent_wavevectors": 2, "frequency_cm-1": 6, "speed_km_per_s": 1.1, "lifetime_ps": 60, "percent_of_heat": 2.2}, {"branch": 1, "at": "q = (1/7, 0, 1/9)", "equivalent_wavevectors": 4, "frequency_cm-1": 10, "speed_km_per_s": 1.3, "lifetime_ps": 21, "percent_of_heat": 2.1}], "heat_capacity_weighted_anharmonic_linewidth_percent_of_frequency": 7.5, "cubic_forces_at_classical_thermal_displacements_percent_of_harmonic": 23, "four_phonon_percent_of_heat_carrying_phonons_scattering": 31, "tunnelling_percent_of_conductivity": 38}, "structure": {"cell": {"a": 8.208, "b": 7.263, "c": 6.866}, "sites": [["Ag", "4b", 0.2415, 0.1945, 0], ["Sc", "2a", 0, 0.3391, 0.4634], ["Al", "2a", 0, 0.6769, 0.9739], ["Se", "2a", 0, 0.3761, 0.836], ["Se", "2a", 0, 0.6629, 0.3215], ["Se", "4b", 0.2382, 0.8423, 0.876]], "relaxed_in": "r²SCAN+rVV10", "starting_structure": "a calculated one from the Alexandria database"}, "ground_state": {"method": "r²SCAN+rVV10", "program": "dft", "energy_above_hull_meV_per_atom": 101, "magnetic_order": "none"}, "notes_on_the_results": {"notes": ["The conductivity would be 36% higher without four-phonon scattering, and unchanged in the relaxation-time approximation.", "Our own correction for the longest sound waves, which phono3py's mesh samples poorly, gives 8% of the conductivity.", "The grains' walls are taken to scatter every phonon. The conductivity in grains includes 0.15 W/(m K) of tunnelling, which was calculated again with the walls' scattering added to the modes' widths. The values by axis within one grain include tunnelling.", "Tunnelling isn't calculated again for the mean values without four-phonon scattering and with one isotope of each element, but is held at 0.15 W/(m K).", "By the fitted force constants, the lowest optical mode at Γ is 23 cm⁻¹, moving the atoms mostly along a, with 69% of its kinetic energy on Ag and 31% on Se (15% on Se2 and 14% on Se1); and the lowest mode of the waves that double the cell, at q = (0, 1/2, 0), is 18 cm⁻¹, moving the atoms mostly along a, with 51% of its kinetic energy on Ag and 42% on Se (16% on Se3 and 14% on Se1). Under 40 cm⁻¹ the fit can be off by tens of cm⁻¹, and can hide a weak instability. A mode can be low because its atoms are heavy, so these shares needn't show which atom is held most loosely.", "At 300 K its phonons are strongly damped. Heat then also shifts their frequencies, which is left out, and can change the value by a third or more.", "A separate calculation of its harmonic spectrum, by frozen waves, found no imaginary mode at its own wavevectors."]}, "run_times": {"this_property": ["Drawing of randomly displaced supercells: 2 s on 4 vCPUs (Intel Xeon).", "r²SCAN+rVV10 single point, 90 runs: from 5 s (48 atoms, 4 k-points) to 52 s (80 atoms, 4 k-points) on 16 vCPUs, summing to 28 min.", "r²SCAN DFPT permittivity and Born charges with their ground state (16 atoms, 36 k-points, further k-points of its own for the field's response): 67 s on 16 vCPUs (Intel Xeon).", "phono3py and FourPhonon, phonon Boltzmann transport with three-phonon scattering and randomly sampled four-phonon processes, after a fit of force constants to given forces (16 atoms, 441 three-phonon q-points): 4.0 min on 16 vCPUs (AMD EPYC).", "Together these used 8.8 vCPU-hours."]}}